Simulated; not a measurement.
{"formula": "KLi2LaSb2", "space_group": "P-3m1", "property": "refractive index and optical absorption", "method": {"name": "r²SCAN+rVV10 by independent particles, moved to HSE06's gap, without excitons, local fields, phonons or spin–orbit coupling", "program": "dft", "known_error": "In our tests on 54 crystals with direct gaps over 1.2 eV, it missed the refractive index measured below the gap by 3% on average, while Abbe numbers were about a quarter too high, and absorption near the edge was often only half the measured."}, "notes": ["If p, d or f levels of Sb form a band edge, spin–orbit coupling mixes them, which can brighten a weak or forbidden transition, though not one that parity forbids. r²SCAN+rVV10 misplaces the f levels of La, so the transitions from or to them are unreliable.", "The onsets share the error of HSE06's gap. In our tests on 150 semiconductors to which it gave 1 to 4 eV, HSE06 missed the measured gap by 0.3 eV on average, and was up to about 1 eV too narrow in ionic ones.", "Coordinates of k are in the reciprocal axes of the conventional cell.", "The remaining notes are on the crystal's structure and ground state.", "Without spin–orbit coupling, a narrow gap in r²SCAN+rVV10 of a compound of Sb, Te, Hg or Tl can be too wide as well as too narrow.", "With spin–orbit coupling a gap in r²SCAN+rVV10 is usually too narrow, so it needn't be nearer the real one than the gap without."], "caution": "Some of these results are doubtful; see the notes after them.", "structure": {"cell": {"a": 4.75, "c": 8.808}, "sites": [["K", "1a", 0, 0, 0], ["Li", "2d", "1/3", "2/3", 0.2519], ["La", "1b", 0, 0, 0.5], ["Sb", "2d", "1/3", "2/3", 0.7145]], "relaxed_in": "r²SCAN+rVV10", "starting_structure": "a calculated one from the Alexandria database"}, "values": {"refractive_index_at_long_wavelengths": 3.08, "electronic_permittivity": 9.46, "refractive_index_at_589_nm": 4.78, "refractive_index_at_589_nm_by_polarisation": {"across c": 5.44, "along c": 3.11}, "birefringence_at_long_wavelengths": 0.096, "birefringence_at_589_nm": 2.338, "abbe_number": null, "onset_of_direct_absorption_at_1_per_μm_eV": 1.69, "onset_above_band_gap_eV": 0.6, "onset_of_direct_absorption_at_10_per_μm_eV": 1.77, "direct_absorption_at_589_nm_per_μm": 35, "efficiency_of_an_ideal_solar_cell_0.5_μm_thick_by_direct_absorption_percent": 16.2}, "ground_state": {"method": "r²SCAN+rVV10", "program": "dft", "energy_above_hull_meV_per_atom": 0, "magnetic_order": "none"}, "notes_on_the_results": {"notes": ["Every transition is moved up by 0.19 eV, which makes the least direct gap 1.69 eV, as in HSE06. The band gap in HSE06 is 1.09 eV, and without phonons nothing is absorbed between the two.", "The transition across r²SCAN+rVV10's least direct gap, at a point near k = (0, 0.26, 0.18), is weak: its Kane energy 2|p|²/m is 0.89 eV, as a mean over polarisations (0.59 across c and 1.5 along c). The first transition at that point whose mean Kane energy is 1 eV or more lies 0.45 eV higher. But absorption is strong just above that gap, so the transition across the least direct gap doesn't describe the edge.", "Up to 9 eV, the mean ε₂, smoothed by 0.1 eV, has peaks of 18 at 2.2 eV, 11 at 4.3 eV, 5.9 at 6.0 eV and 2.9 at 7.9 eV.", "Light of 589 nm lies above the direct gap, so the index there is the real part of a complex one, which we haven't tested and which can change fast with the wavelength. The mean index doesn't rise from 656 nm to 486, where it is 4.21 and 2.42, so it has no Abbe number.", "Sunlight (AM1.5G) offers 44.4 mA/cm² above the band gap of 1.09 eV, of which a film 500 nm thick on a mirror, with no reflection at its front, absorbs 22.6 by direct transitions. With only the radiative loss of a perfect absorber with that gap, a film's efficiency would be 16.2%. With so indirect a gap a real film also absorbs with a phonon's help, as silicon does, and could be far more efficient.", "Spin–orbit coupling, which is left out, narrows the least direct gap by 0.16 eV, and may move the onsets by as much."]}, "run_times": {"this_property": ["HSE06 single point with band energies (6 atoms, 108 k-points, bands at 4 k-points): 22 s on 16 vCPUs (Intel Xeon).", "r²SCAN+rVV10 single point with independent-particle optics (6 atoms, 144 k-points, 72 bands, k·p interpolation between the k-points): 37 s on 4 vCPUs (Intel Xeon).", "r²SCAN+rVV10 single point with independent-particle optics (6 atoms, 144 k-points, 1 k-point for the optics, 23 empty bands): 19 s on 4 vCPUs (Intel Xeon).", "Together these used 9.6 vCPU-minutes."]}}